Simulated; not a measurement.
{"formula": "MnAlO4", "space_group": "I4_1md", "property": "magnetic ordering temperature, exchange couplings and magnons", "method": {"name": "r²SCAN linear response, with a classical Monte Carlo", "program": "The DFT code and UppASD 6.0.2"}, "notes": ["The spins are turned slightly, with all the electrons free to relax, and the energy is mapped on E = −Σ J e·e over pairs of unit vectors, so a positive J favours parallel spins.", "The response leaves out the U with which the crystal was relaxed.", "The Curie–Weiss temperature is much rougher than an ordering temperature, and can have the wrong sign where couplings compete.", "A coupling's neighbours are the number of such pairs that an atom of its first site has, on average.", "An element's sites are numbered as they come in the structure.", "The remaining notes are on the crystal's structure and ground state.", "r²SCAN+U can choose the wrong magnetic order, or give one to a crystal that really has none."], "caution": "Some of these results are doubtful; see the notes after them.", "values": {"curie_temperature_K": 320, "mean_field_temperature_K": 394, "curie_weiss_temperature_K": 394, "model_keeps_the_order": true, "magnon_bandwidth_meV": 153, "spin_wave_stiffness_meV_Å2": 337, "exchange_stiffness_pJ_per_m": 4.9, "mean_spins_with_what_they_induce_μB": {"Mn": 2.0}, "chief_couplings": [{"pair": "Mn–Mn", "distance_Å": 3.41, "neighbours": 4, "J_meV": 9.1}, {"pair": "Mn–Mn", "distance_Å": 5.23, "neighbours": 8, "J_meV": 6.6}, {"pair": "Mn–Mn", "distance_Å": 5.29, "neighbours": 4, "J_meV": 4.1}, {"pair": "Mn–Mn", "distance_Å": 5.71, "neighbours": 2, "J_meV": 1.0}, {"pair": "Mn–Mn", "distance_Å": 6.2, "neighbours": 2, "J_meV": -0.6}, {"pair": "Mn–Mn", "distance_Å": 6.2, "neighbours": 2, "J_meV": 0.3}, {"pair": "Mn–Mn", "distance_Å": 7.08, "neighbours": 8, "J_meV": 0.34}, {"pair": "Mn–Mn", "distance_Å": 8.15, "neighbours": 8, "J_meV": -0.8}]}, "structure": {"cell": {"a": 6.2, "c": 5.708}, "sites": [["Mn", "4a", 0, 0, 0], ["Al", "4a", 0, 0, 0.4919], ["O", "8b", 0, 0.302, 0.4935], ["O", "8b", 0, 0.3046, 0.9942]], "relaxed_in": "r²SCAN+U (U = 1.7 eV on Mn)", "starting_structure": "a calculated one from the Alexandria database"}, "ground_state": {"method": "r²SCAN+U", "program": "dft", "energy_above_hull_meV_per_atom": 125, "magnetic_order": "ferromagnetic"}, "notes_on_the_results": {"notes": ["An oxide or a halide without a gap is often a false metal, whose couplings can be far from the real crystal's.", "In this calculation it is a metal. The moment on O1 (0.19 μB) counts as induced, and not as a spin. Induced moments are by Hirshfeld's partitioning.", "All of one atom's couplings add up to: Mn +102 meV. The model fades them out between 12 and 24 Å, and each sum is of the faded ones, though the chief couplings are given whole.", "In the model this order is stable against every small turn, so no spiral, canting or other order lies lower.", "The magnons are from linear spin-wave theory without anisotropy. The higher magnons would be broadened by the electrons' spin flips.", "The response is on a k-mesh of 864 points, with a smearing of 0.1 eV.", "A metal's distant couplings converge slowly. In our test on 142 metals of up to 16 atoms, by the force theorem, a k-mesh 1.5 times as fine, with the couplings faded out by 36 Å, changed the mean-field temperature by a median 1%. It changed those stiffnesses and magnon speeds that we would give as values by a median 3%, and one in ten by over 14%, and it reversed the order's stability against small turns in 9 of the metals.", "The remaining notes are on the crystal's structure and ground state.", "The crystal comes out as a metal with its U, which suits insulators: a U favours moments, and an order of charges or orbitals that would open a gap can be missed."]}, "run_times": {"this_property": ["r²SCAN single point (12 atoms, 5×5×5 k-mesh, spin-polarised, light settings): 15 s on 4 vCPUs (AMD EPYC).", "r²SCAN single point with exchange couplings (12 atoms, 864 k-points, spin-polarised): 8.6 min on 4 vCPUs (Intel Xeon).", "UppASD, classical Heisenberg Monte Carlo temperature scan with the model's ground state and spin waves (2 spins and 1,060 couplings per cell, supercells of some thousands of spins): 5.4 min on 2 vCPUs (AMD EPYC).", "Together these used 46 vCPU-minutes."]}}